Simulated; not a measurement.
{"formula": "ZnAl2Se4", "space_group": "I-4", "property": "refractive index and optical absorption", "method": {"name": "r²SCAN by independent particles, moved to HSE06's gap, without excitons, local fields, phonons or spin–orbit coupling", "program": "dft", "known_error": "In our tests on 54 crystals with direct gaps over 1.2 eV, it missed the refractive index measured below the gap by 3% on average, while Abbe numbers were about a quarter too high, and absorption near the edge was often only half the measured."}, "notes": ["The onsets share the error of HSE06's gap. In our tests on 150 semiconductors to which it gave 1 to 4 eV, HSE06 missed the measured gap by 0.3 eV on average, and was up to about 1 eV too narrow in ionic ones.", "The remaining notes are on the crystal's structure and ground state.", "The gap in r²SCAN is typically 20 to 30% too narrow, by our tests."], "caution": "Some of these results are doubtful; see the notes after them.", "values": {"refractive_index_at_long_wavelengths": 2.38, "electronic_permittivity": 5.65, "refractive_index_at_589_nm": 2.5, "birefringence_at_long_wavelengths": 0.002, "birefringence_at_589_nm": 0.005, "abbe_number": 16, "onset_of_direct_absorption_at_1_per_μm_eV": 3.33, "onset_above_band_gap_eV": 0.03, "onset_of_direct_absorption_at_10_per_μm_eV": 4.23, "direct_absorption_at_589_nm_per_μm": 0, "efficiency_of_an_ideal_solar_cell_0.5_μm_thick_by_direct_absorption_percent": 2.0}, "structure": {"cell": {"a": 5.57, "c": 10.905}, "sites": [["Zn", "2a", 0, 0, 0], ["Al", "2b", 0, 0, 0.5], ["Al", "2c", 0, 0.5, 0.25], ["Se", "8g", 0.2384, 0.2514, 0.6313]], "relaxed_in": "r²SCAN", "starting_structure": "a measured one from the Crystallography Open Database"}, "ground_state": {"method": "r²SCAN", "program": "dft", "energy_above_hull_meV_per_atom": 0, "magnetic_order": "none"}, "notes_on_the_results": {"notes": ["Every transition is moved up by 0.43 eV, which makes the least direct gap 3.30 eV, as in HSE06. That is also its band gap.", "The transition across r²SCAN's least direct gap, at Γ, is allowed: its Kane energy 2|p|²/m is 10 eV, as a mean over polarisations (10 across c and 11 along c). That is summed over the 3 transitions within about 0.03 eV of the lowest.", "The polarisations' onsets lie close together: their spread, from where one reaches 1 per μm to where all do, is 0.02 eV.", "Up to 10 eV, the mean ε₂, smoothed, has a peak of 13 at 6.5 eV.", "Spin–orbit coupling, which is left out, narrows the least direct gap by 0.13 eV, and may move the onsets by as much.", "The remaining notes are on the crystal's structure and ground state.", "Only estimates put some other structures of this formula higher, so one may still be lower. They rest partly on a stored DFT result in the DFT code's r²SCAN+rVV10, shifted by a fit to the scale of the DFT code's r²SCAN, and partly on a structure that a learned potential relaxed, and DFT didn't."]}, "run_times": {"this_property": ["HSE06 single point with band energies (7 atoms, 4×4×4 k-mesh, bands at 3 k-points): 28 s on 16 vCPUs (AMD EPYC).", "r²SCAN single point with independent-particle optics, 2 runs (7 atoms, 5×5×5 k-mesh): 9 s (1 k-point for the optics, 15 empty bands) and 81 s (32 empty bands) on 4 vCPUs (AMD EPYC).", "Together these used 13 vCPU-minutes."]}}